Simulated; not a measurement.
{"film": "amorphous Ga–Zn oxide (Ga:Zn = 5:1)", "defect": "one H in an oxygen vacancy", "method": "Plane-wave PAW DFT in VASP 6.6.1, with the potentials In_d, Ga_d_GW, Zn, O and H, at 450 eV, in a periodic amorphous cell of about 72 metal atoms, made self-consistent at the one k-point (¼, ¼, ¼). Each run begins with a rough one in PBEsol, which in a charged cell gives a BRMIX warning, as it starts from neutral atoms. Every run is a single point at a structure that r²SCAN relaxed in our DFT code, in a cell that a learned potential had quenched. A defect's structure is a minimum from a search about one site. It needn't be the lowest there, nor its charge the stable one. The cell has one defect for about 100 O, and a uniform background cancels any charge. Its O are matched to the perfect film's by the least movement, which also names any vacant site, and a distance from the defect is from the nearest of that site and its H. r²SCAN and LAK are meta-GGAs, and HSE06 is a screened hybrid. A shift is a core electron's binding energy, as XPS sees it, less its element's mean in the perfect cell. An initial-state shift has no hole, and is that of the depth of r²SCAN's 1s level, for the metals too. A shift with the hole comes from the cost in total energy of taking an electron from one atom's O 1s, In 3d, Ga 2p or Zn 2p shell and out of the cell, while the valence electrons relax, without spin, and the atoms and the other core electrons are held. That cost less the 1s level's depth is set against its mean over eight O, or two atoms of that metal, drawn at random from the perfect cell, and the difference is added to the initial-state shift. A defect's cell is aligned with the perfect one on the levels of the half of the atoms that lie furthest from the defect. The atoms described are any hydroxyl's O, the nearest metal to any H on metal and, where electrons are trapped, the nearby metal or pair of metals whose spheres gain most s electrons in r²SCAN. Beside an H, those must also match the metals that hold the electrons in our DFT code. If that leaves no O or no metal, the most changed one is added, which is that within 4 Å whose 1s level the defect moves most, up or down. In, Ga and Zn count as bonded to O within 2.65, 2.35 and 2.5 Å, and to H within 2.45, 2.2 and 2.25, and H to O within 1.3.", "film's_making": "The film is modelled by 8 cubic, periodic and stoichiometric cells of 174 atoms, with no surface and no hydrogen of their own. A learned potential cooled each from a melt, at 10 K/ps from 1,900 to 700 K, at no pressure. r²SCAN relaxed the cells to zero pressure, though a cube keeps a shear stress of about 1 GPa, and aged them: it put a vacancy (neutral, and +2) or a proton at each O, or a hydride beside each metal atom, relaxed, undid that and relaxed again, and kept any form that was over 0.04 eV lower with no O–O or metal–metal bond. A wider search can still find lower ones. A sputtered or ALD film isn't made so, and its structure may differ.", "known_errors": "An initial-state shift can have the wrong sign beside a defect: in our first 450 or so defects, r²SCAN's hole added 0.4 to 1.0 eV at a hydroxyl, and took 0.3 to 1.0 eV from a metal with trapped electrons, 0.2 ± 0.1 from a hydride's metal and 0.1 ± 0.2 from an O beside a vacancy. Beside a charged defect that was alone, with no free carriers, the shifts would be roughly 0.2 eV higher for each positive charge and lower for each negative one, which can be 100% of them, and that isn't added. The few drawn atoms leave the zero of the shifts with a hole unsure by about 0.04 eV, or 8% of a shift of 0.5 eV. In five defects' cells, a cutoff of 600 eV or four k-points moved r²SCAN's shifts by at most 0.01 eV, or 2% of their mean size. Between gases, such shifts were within about 5% of those of PySCF with all electrons, though each metal had only two or three gases. No larger cell was tried, and no second code has repeated a film.", "lab_check": "Against hydroxyls' measured O 1s shifts in eight crystalline hydroxides and oxyhydroxides, r²SCAN's were 14% (0.16 eV) off on average, mostly too small, which passes our bar of 25%. LAK's and HSE06's were 12% off. In amorphous InGaZnO₄, ZnGa₂O₄ and ZnAl₂O₄, seven separations of O 1s from a metal's line, less the same in that metal's own oxide, were 92% (0.23 eV) off in r²SCAN, which misses that bar, though the sources themselves scatter by 0.1 to 0.3 eV. The shifts of metal–metal bonds in GaSe and InSe had the right sign and were 33% too small, but are too few for a test. No shift at a vacancy or a hydride was checked.", "series": "XPS shifts: single H atoms in oxygen vacancies in amorphous Ga–Zn oxide (Ga:Zn = 5:1)", "cell": {"name": "cell 2, site 161", "atoms_with_no_defect": "Ga60 Zn12 O102", "side_Å": 12.89, "film's_density_g/cm³": 5.2}, "charge": "−1", "hydrogen_is": "H on metal", "metals_about_the_vacant_site_in_the_perfect_film": "Ga3", "atoms_within_4_Å_of_the_defect_or_described_below,_by_their_numbers_in_this_cell,_xyz_in_Å": "the vacant site: -0.29 0.23 -0.62; H 173: 0.00 0.00 0.00; Ga 55: -0.37 -0.07 1.50; Ga 54: 0.92 0.00 -1.61; Ga 16: -1.46 0.14 -2.05; O 149: 0.51 -2.00 1.26; O 129: -2.62 -0.65 -0.67; O 165: 2.16 1.15 -0.74; O 153: -1.10 1.71 1.66; O 97: 1.58 -1.77 -1.39; O 114: 0.99 0.70 2.55; O 164: -1.97 -1.04 1.97; Ga 34: 0.57 -3.06 -0.33; O 91: 0.59 3.02 -2.05; Ga 1: -2.23 -2.32 0.59; O 73: -2.68 1.51 -2.60; O 96: 1.68 0.49 -3.35; O 148: -1.23 -3.10 -0.86; Ga 30: 1.85 2.98 -0.56; Ga 33: 0.38 2.52 2.53; O 99: -2.05 -0.73 -3.60; O 128: 3.34 -0.71 1.32; Ga 49: -3.98 0.42 0.13; Ga 46: 3.75 0.60 0.08; Ga 26: 1.01 2.16 -3.71; Ga 4: 2.62 -0.08 2.85; O 94: 1.31 3.48 1.16", "about_this_form": ["The perfect film here is a lower form of the cell, to which the search for this defect led, though the drawn atoms are the first form's.", "Its H is bonded as at charge +1, and metals nearby trap the two further electrons. Except in Ga-rich films with no In, such forms nearly always lie over their site's form at +1 in HSE06, even with the Fermi level at the conduction edge."], "atoms": [{"line": "O 1s of atom 73", "is": "the most changed O within 4 Å", "neighbours_(and_how_many_O_each_metal_has)": "Ga at 1.84 Å (4 O), Ga at 1.91 Å (3 O), Ga at 1.96 Å (5 O)", "from_the_defect_Å": 3.35, "in_the_perfect_film": "Ga at 1.89 Å (4 O), Ga at 1.89 Å (4 O), Ga at 1.90 Å (4 O)", "moved_from_there_Å": 0.14, "initial-state_shift_in_r²SCAN_eV": -0.09, "of_which_the_change_from_the_perfect_film_eV": -0.71, "shift_with_the_hole_eV": {"r²SCAN": -0.23, "LAK": -0.22, "HSE06": -0.23}}, {"line": "Ga 2p of atom 55", "is": "the nearest metal to an H on metal", "neighbours": "O at 1.88, 1.93, 1.93 and 2.14 Å; H at 1.55 Å; nearest metal Ga at 2.88 Å", "from_the_defect_Å": 1.55, "in_the_perfect_film": "O at 1.89, 1.91, 1.95, 2.00 and 2.01 Å; nearest metal Ga at 2.90 Å", "moved_from_there_Å": 0.21, "initial-state_shift_in_r²SCAN_eV": -0.49, "of_which_the_change_from_the_perfect_film_eV": -0.34, "shift_with_the_hole_eV": {"r²SCAN": -0.79, "LAK": -0.77, "HSE06": -0.82}}, {"line": "Ga 2p of atom 16", "is": "a metal with a share of the trapped electrons", "neighbours": "O at 1.87, 1.91 and 1.97 Å; nearest metal Ga at 2.43 Å", "from_the_defect_Å": 1.85, "in_the_perfect_film": "O at 1.81, 1.84, 1.87 and 1.89 Å; nearest metal Ga at 2.92 Å", "moved_from_there_Å": 0.36, "s_electrons_gained_in_r²SCAN": 0.14, "initial-state_shift_in_r²SCAN_eV": -0.15, "of_which_the_change_from_the_perfect_film_eV": -0.24, "shift_with_the_hole_eV": {"r²SCAN": -0.59, "LAK": -0.59, "HSE06": -0.62}}, {"line": "Ga 2p of atom 54", "is": "a metal with a share of the trapped electrons", "neighbours": "O at 1.90, 1.90 and 1.96 Å; H at 1.86 Å; nearest metal Ga at 2.43 Å", "from_the_defect_Å": 1.58, "in_the_perfect_film": "O at 1.85, 1.86, 1.87 and 1.87 Å; nearest metal Ga at 2.92 Å", "moved_from_there_Å": 0.33, "s_electrons_gained_in_r²SCAN": 0.08, "initial-state_shift_in_r²SCAN_eV": 0.13, "of_which_the_change_from_the_perfect_film_eV": -0.11, "shift_with_the_hole_eV": {"r²SCAN": -0.31, "LAK": -0.34, "HSE06": -0.32}}], "other_atoms_within_4_Å": {"columns": "the atom (and its neighbours), its distance from the defect in Å, its initial-state shift in r²SCAN, and the change in that from the perfect film, in eV", "rows": ["O 149 (Ga3) 2.41 -0.58 -0.48", "O 129 (Ga3Zn) 2.49 0.08 -0.20", "O 165 (Ga3) 2.55 0.05 0.08", "O 153 (Ga2Zn) 2.63 -1.04 -0.07", "O 97 (Ga3, was Ga3Zn) 2.75 0.40 -0.37", "O 114 (Ga3) 2.83 -0.46 -0.02", "O 164 (Ga3) 2.98 -0.08 0.07", "Ga 34 (5 O) 3.13 -0.04 -0.21", "O 91 (Ga3) 3.26 0.63 -0.04", "Ga 1 (5 O) 3.27 0.13 0.02", "O 96 (Ga3) 3.38 0.17 -0.40", "O 148 (Ga3) 3.44 0.30 -0.06", "Ga 30 (4 O) 3.49 0.17 0.03", "Ga 33 (5 O) 3.58 -0.25 0.00", "O 99 (Ga3, was Ga2) 3.59 -0.35 -0.05", "O 128 (Ga2Zn) 3.66 -0.59 0.01", "Ga 49 (4 O) 3.76 0.13 -0.24", "Ga 46 (4 O) 3.80 -0.40 0.03", "Ga 26 (4 O) 3.87 0.30 -0.01", "Ga 4 (4 O) 3.87 -0.83 0.01", "O 94 (Ga2Zn) 3.90 -0.04 0.03"]}, "initial-state_shifts_in_r²SCAN_of_the_cell's_101_O": {"mean_change_from_the_perfect_film_of_the_14_within_4_Å_eV": -0.16, "greatest_eV": {"here": 0.76, "at_the_same_sites_in_the_perfect_film": 0.81}, "number_over_+0.8_eV": {"here": 0, "at_the_same_sites_in_the_perfect_film": 1}}, "rough_addition_to_the_shifts_beside_the_defect_if_it_were_alone,_with_no_background_or_free_carriers,_as_a_point_charge_in_the_film's_calculated_static_permittivity_eV": -0.24, "mean_seconds_for_one_hole_on_16_vCPUs,_with_the_last_two_starting_from_r²SCAN's_orbitals": {"the start in PBEsol": 311, "r²SCAN": 399, "LAK": 398, "HSE06": 3228}, "run_times": ["r²SCAN ground state, with core levels and field gradients, in VASP, 2 runs (174 atoms): 494 to 506 s each on 16 vCPUs (AMD EPYC, Intel Xeon).", "single points with a core hole in r²SCAN, then LAK, then HSE06, in VASP, 4 runs (174 atoms): 3,813 to 5,150 s each on 16 vCPUs (AMD EPYC, Intel Xeon).", "LAK ground state, with core levels and field gradients, in VASP (174 atoms): 423 s on 16 vCPUs (Intel Xeon).", "HSE06 ground state, with core levels and field gradients, in VASP (174 atoms): 5,069 s on 16 vCPUs (AMD EPYC)."]}